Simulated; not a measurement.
{"formula": "YSc2Au3", "space_group": "P4/mmm", "property": "relaxed structure and formation energy", "method": {"name": "r²SCAN", "program": "our DFT code", "known_error": "On alloys and other crystals with few anions or none in our tests, it missed measured formation enthalpies by 0.05 eV per atom and volumes by 1.5% on average. Its competing phases and elements may have used any of our builds. Put on one zero, their energies agreed within 0.13 meV per atom in nine of ten, but about one magnetic run in fifty ended in another state."}, "notes": ["A learned potential took the relaxation's first steps, and DFT finished it. No distortion of lower symmetry was looked for, except any that an order of spins or orbitals brings, so the crystal may be unstable against one.", "The values with spin–orbit coupling rest on a further run, with no atom moved. All the others leave it out. In our tests on six compounds, our DFT code and VASP differed by 0.01 eV per atom on average in the coupling's effect on the formation energy.", "The hull is built from a list of measured and predicted phases of these elements, in the same method. Most of those were relaxed by a learned potential and then loosely by DFT, which in a few left the potential's cell as it was.", "In our tests the cohesive energies of 22 transition metals missed by 0.4 eV per atom on average, and a compound carries its elements' errors in proportion.", "The states at the Fermi level are averaged over about 0.1 eV.", "A label such as Au1 counts that element's sites, in the structure's order.", "The formation energy is relative to hcp Y (ferromagnetic in r²SCAN, unlike the real metal; the moments lower that metal by about 40 meV per Y atom), hcp Sc (ferromagnetic in r²SCAN, unlike the real metal; the moments lower that metal by about 40 meV per Sc atom) and fcc Au.", "Our list of phases has no other structure of this formula, so none was compared."], "values": {"formation_energy_eV_per_atom": -0.872, "energy_above_hull_meV_per_atom": 20, "cohesive_energy_eV_per_atom": 4.61, "band_gap_eV": 0.0, "states_at_fermi_level_per_eV_per_atom": 0.6, "unenhanced_sommerfeld_coefficient_mJ_per_K2_per_mol_of_atoms": 1.4, "density_g_per_cm3": 10.38, "volume_Å3_per_atom": 20.52, "magnetic_order": "none", "formation_energy_with_spin_orbit_eV_per_atom": -0.905, "band_gap_with_spin_orbit_eV": 0.0, "states_at_fermi_level_with_spin_orbit_per_eV_per_atom": 0.66, "dimensions_of_bonding": 3, "is_polar": false, "nearest_neighbours_Å": {"Sc–Au": 2.89, "Y–Au": 3.13}, "neighbours": {"Y": "8 Au at 3.13 Å, 4 Y at 3.45 Å and 2 Sc at 3.51 Å", "Sc": "8 Au (4 at 2.89 and 4 at 2.95 Å), 5 Sc (1 at 3.31 and 4 at 3.45 Å) and 1 Y at 3.51 Å", "Au1": "8 Sc at 2.95 Å and 6 Au (2 at 3.21 and 4 at 3.45 Å)", "Au2": "4 Sc at 2.89 Å, 4 Y at 3.13 Å and 5 Au (1 at 3.21 and 4 at 3.45 Å)"}, "lowest_mixture_of_other_formulas": [{"formula": "ScAu", "space_group": "Cmcm", "share_of_atoms": 0.667, "formation_energy_eV_per_atom": -0.86, "structure_is_by_analogy": true}, {"formula": "YAu", "space_group": "Cmcm", "share_of_atoms": 0.333, "formation_energy_eV_per_atom": -0.957, "structure_is_from": "the Materials Project"}], "energy_above_that_mixture_meV_per_atom": 20}, "structure": {"cell": {"a": 3.452, "c": 10.332}, "sites": [["Y", "1a", 0, 0, 0], ["Sc", "2g", 0, 0, 0.3398], ["Au", "1d", 0.5, 0.5, 0.5], ["Au", "2h", 0.5, 0.5, 0.1894]], "relaxed_in": "r²SCAN", "before_relaxation": {"source": "a calculated one from the Alexandria database", "space_group": "P4/mmm", "cell": {"a": 3.453, "c": 10.52}, "sites": [["Y", "1a", 0, 0, 0], ["Sc", "2g", 0, 0, 0.3394], ["Au", "1d", 0.5, 0.5, 0.5], ["Au", "2h", 0.5, 0.5, 0.1873]]}}, "notes_on_the_results": {"notes": ["The ScAu in the mixture lies 5 meV per atom below a measured form, which is in space group Pm-3m (COD 1510291).", "No lower state came from starting with parallel or opposed spins."]}, "run_times": {"relaxation_and_ground_state": ["The learned potential PET-MAD, first guess at the structure, which DFT may not use (6 atoms): 17 s on 4 vCPUs (AMD EPYC).", "Our DFT code, r²SCAN single point, 11 runs: from 6 s (6 atoms, 256 k-points, light settings) to 25 s (12 atoms, 128 k-points, spin-polarised, light settings) on 4 vCPUs (AMD EPYC), summing to 2.5 min.", "Our DFT code, r²SCAN relaxation (6 atoms, 324 k-points, 5 steps): 17 s on 4 vCPUs (AMD EPYC).", "Our DFT code, r²SCAN single point with band energies (6 atoms, 384 k-points, bands at 196 k-points): 11 s on 4 vCPUs (AMD EPYC).", "Our DFT code, r²SCAN single point with density of states (6 atoms, 144 k-points, 1,152-point k-mesh for the density of states): 10 s on 4 vCPUs (AMD EPYC).", "Our DFT code, r²SCAN+SOC single point with density of states (6 atoms, 144 k-points, 1,152-point k-mesh for the density of states): 20 s on 16 vCPUs (AMD EPYC).", "Together these used 19 vCPU-minutes."]}}